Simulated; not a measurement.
{"formula": "Y2CoNiC", "space_group": "P4/mmm", "property": "electric field gradients and quadrupole couplings", "method": {"name": "r²SCAN", "program": "our DFT code", "known_error": "In our tests on 74 crystals, none a known magnet or with a U, 83 quadrupole couplings lay typically 10% from the measured ones, but small ones can be far off, and in four salts with nearly degenerate d orbitals Fe's Mössbauer splittings were mostly 1.6 to 3 times too large."}, "notes": ["The gradients are for atoms at rest. Vzz is the tensor's principal value of largest size. A coupling is the size of eQVzz/h, for the isotope's tabulated quadrupole moment Q (Stone, IAEA, INDC(NDS)-0833, 2021).", "The gradient at Ni is less sure than the known error says. In our repeats of gradients over 0.3 × 10²¹ V/m² that passed our other checks, our DFT code's and VASP's sizes differed by over a quarter at 17 of 48 sites of Ni and 12 of 44 of Ir, against 4% of all others.", "The gradients are those of the magnetic state, whose order, uneven filling of the orbitals or slight distortion can give a site a gradient or an asymmetry that the structure's symmetry forbids. Where it makes a site's atoms differ, the largest is given. An NQR line leaves out the hyperfine field of that order, which would split it.", "The remaining notes are on the crystal's structure and ground state.", "r²SCAN puts the magnetic metals Cr, Fe and Co too low in energy beside many of their compounds, so one that has been made can seem unstable, most of all where that element is among its competing phases.", "r²SCAN can give a metal moments that are too large, or that the real one lacks, and can choose the wrong order."], "caution": "Some of these results are doubtful; see the notes after them.", "structure": {"cell": {"a": 4.914, "c": 3.563}, "sites": [["Y", "2e", 0, 0.5, 0.5], ["Co", "1a", 0, 0, 0], ["Ni", "1c", 0.5, 0.5, 0], ["C", "1b", 0, 0, 0.5]], "relaxed_in": "r²SCAN", "starting_structure": "a calculated one from the Alexandria database"}, "values": {"sites": {"Y": {"Vzz_1e21_V_per_m2": -16.7, "asymmetry": 0.12}, "Co": {"Vzz_1e21_V_per_m2": -8.75, "asymmetry": 0.0, "Vzz_axis": "along c (towards a neighbouring C)", "isotope": "59Co", "quadrupole_coupling_size_MHz": 88.9, "highest_NQR_line_MHz": 19.0}, "Ni": {"Vzz_1e21_V_per_m2": 1.85, "asymmetry": 0.0, "isotope": "61Ni", "quadrupole_coupling_size_MHz": 7.25, "highest_NQR_line_MHz": 3.63}, "C": {"Vzz_1e21_V_per_m2": -2.81, "asymmetry": 0.0}}}, "ground_state": {"method": "r²SCAN", "program": "our DFT code", "energy_above_hull_meV_per_atom": 85, "magnetic_order": "antiferromagnetic"}, "notes_on_the_results": {"notes": ["By Löwdin's projections, Co's d orbitals hold 7.72 electrons, and dxy + dx²−y² − (dxz + dyz)/2 − dz² is +0.56, with z along the axis of Vzz. These counts move charge from anions to cations, so they compare only between sites with like neighbours, and to about 0.03 electron. A positive imbalance makes Vzz more positive, but uneven p orbitals, which aren't counted, often outweigh it.", "At Y, Ni and C, a coarser mesh of k-points may change the gradient by up to a quarter, or by 0.04 × 10²¹ V/m² where it is small."]}, "run_times": {"this_property": ["Our DFT code, r²SCAN single point with electric field gradients, 2 runs (10 atoms, spin-polarised): 34 s (1,134 k-points) and 47 s (2,268 k-points) on 16 vCPUs (AMD EPYC).", "Our DFT code, r²SCAN single point (10 atoms, 490 k-points, spin-polarised): 51 s on 4 vCPUs (AMD EPYC).", "Together these used 25 vCPU-minutes."]}}